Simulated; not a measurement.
{"defect": "Mg in place of Hf", "place": "1.2 Å into the monoclinic HfO₂ from interface 2, monoclinic HfO₂(001) over amorphous SiO₂", "stack": "monoclinic HfO₂(001) on amorphous SiO₂", "series": ["an impurity on one Hf site of monoclinic HfO₂ (at atom Hf4) in a stack of monoclinic HfO₂(001) on amorphous SiO₂, by its element"], "model": "The clean cell has 267 atoms and is 11.5 × 11.6 Å in the plane. It repeats 13 Å of monoclinic HfO₂ and 14 Å of amorphous SiO₂, with no vacuum. The periodic stack has 13 Å of monoclinic HfO₂(001), at its own lattice, and 14 Å of amorphous SiO₂, with two abrupt interfaces and no hydrogen. The glass was melted and quenched between the crystal's faces, with springs to keep the crystal whole, on the learned potential NEP89, and then annealed on the learned potential PET-MAD, while a restraint kept the layers from polarising along the normal. This one was chosen from 8 that r²SCAN relaxed, by their energies, gaps, built-in fields and odd coordinations. r²SCAN aged it by keeping whichever of 377 local disturbances lowered it, and relaxed its atoms and its period. It is one model of many possible local structures.", "method": "Plane-wave PAW DFT in our DFT code, with waves that fade out about a cutoff of 510 eV and end at 561, the one k-point (¼, ¼, ¼) and 0.01 eV of Gaussian smearing. The meta-GGA r²SCAN and the screened hybrid HSE06 each relaxed all the atoms, at a fixed lattice. The learned potential PET-MAD, which knows no charge, relaxed 48 starts near this site and proposed 20 forms. Rough neutral single points, and then the relaxed states' orbitals, suggested which charges could be stable with the Fermi level between about -0.6 and 6.9 eV on HSE06's scale below. No charge past ±4 was tried, nor past ±2 in a cell that differs from the clean one only by an O atom or an added H. r²SCAN relaxed the likeliest forms, and some that were built by rule, with the charge 0, −1 or −2. In each charge that it held, it also relaxed any new form among the lowest two that another learned potential found from those forms and 32 or more distortions. That search had two rounds, whose starts and forms are counted together, repeats included. The second had more and other distortions, and handed up to twice as many forms to r²SCAN. HSE06 relaxed the lowest of them and further starts, with the charge +2, +1, 0, −1 or −2. Each charge's lowest state was then solved again, in every functional, with a free spin and a search for lower electronic states. A charge counts only if it stays at the defect. Its periodic images are removed by this study's own solution of Komsa and Pasquarello's model, with a Gaussian charge and a fitted dipole between layers of calculated permittivity, lined up at the far atoms. As a check, HSE06 relaxed each state again in a cell of twice the area, without that search. A layer's band edges are calculated apart, in the same functional on a k-mesh, and lined up by the potential at its inner atoms. They are the bulk material's, and lack a thin layer's confinement, though a monolayer's are those of the lone sheet. A crystal's have r²SCAN's shift from spin–orbit coupling, which nothing else has, and a glass's lie in the tails of its bands. No energy has vibrations or temperature.", "known_errors": "Against 10 measured levels of dangling bonds at Si and SiC under SiO₂, HSE06 was 0.58 eV off on average (28% of the gap). That failed our check, as it did no better between like cases than predicting no change. On Si its +1/0 levels were on average 0.31 eV too low (28%), and its 0/−1 levels 0.13 eV too high (12%). On SiC those of a C adatom over a second-layer C, which may not be the measured centre, were 2.01 eV too high (62%). Against 46 measured levels of main-group defects in bulk crystals, placed in the middle of such stacks' channels, HSE06 gave a value for 43, and was 0.13 eV off on average (7% of the gap). That missed our marks, but beat predicting no change between like cases. Against 24 measured levels of transition metals placed likewise, HSE06 was 0.18 eV off on average (13% of the gap). That passed our check. Against 9 measured levels in insulators, which are less surely assigned, HSE06 gave a value for 7, and was 0.54 eV off on average (8% of the insulator's calculated gap), mostly too low. That missed our marks, but beat predicting no change between like cases. Against 36 measured valence offsets at insulators, HSE06 was 0.73 eV off on average (36% of their size), mostly too low. That missed our marks, but beat predicting no change between like cases. HSE06's isotropic hyperfine couplings were a median of 22% from 9 measured ones. That missed our marks, but beat predicting no change between like cases. This stack's HSE06 barrier for holes from monoclinic HfO₂ into amorphous SiO₂, as a mean over its interfaces, is 0.44 eV (43%) under the median of 2 laboratories' measurements. A 4×4 k-mesh moved r²SCAN's formation energies of seven defects by up to 0.03 eV (about 1%) in a stack on Si that is 12 Å wide, and a Si vacancy's by 0.18 eV (about 5%) in one of 11 Å. The search for forms had one round unless the method says two, and it can miss a lower one, above all in a glass. After one round, a harder search put some charge over 0.1 eV lower in r²SCAN in 18 of 70 random defects, by 0.55 eV on average (19% of those formation energies) and up to 1.3. After two, a third round did so in 8 of 50 others, by 0.47 eV on average (23% of those formation energies) and up to 1.0. A state with fewer than two unpaired electrons had our DFT code's light search for lower electronic states, and its standard one lowered none of 180 such states. In 139 defects, VASP's r²SCAN levels on the same structures differed by 0.02 eV on average (0.8% of the first layer's HSE06 gap).", "notes": ["In HSE06's charge +2 and 0 the stack's own anions have bonded to each other (O131–O143 and O137–O203), which takes two holes. A level that makes such a bond may be the stack's own, and the search reaches it beside only some defects."], "conventions": "Edges, levels and orbitals count from each functional's own valence edge of monoclinic HfO₂, where that layer comes nearest to the defect. A formation energy has the Fermi level there, and exchanges atoms with hcp Mg and hcp Hf. A solid element has its r²SCAN structure, a dense k-mesh, and no spin unless it's Cr, Mn, Fe, Co or Ni. A hybrid's energy for a metal is a doubtful zero, as the program often warned there of an unstable state, and its search lowered Co and Ni by 0.1 to 0.3 eV an atom. Atoms keep their numbers in the clean stack. The near atoms' places count from the defect's centre, with z across the layers. Each is at its periodic image nearest that, so a bond may cross the cell's edge. An IAO charge is an atom's charge in our DFT code's intrinsic atomic orbitals. A distortion includes any shift of whole layers against each other, which so small a cell can exaggerate.", "the_site_in_the_clean_stack_in_HSE06": {"atoms": [{"atom": "Hf4", "bonds_angstrom": ["O 1.932", "O 1.947", "O 2.048", "O 2.155", "O 2.272", "O 2.478", "O 2.699"], "iao_charge": 1.6}]}, "band_edges_eV": {"HSE06": {"monoclinic HfO₂": {"valence": 0.0, "conduction": 5.68}, "amorphous SiO₂": {"valence": -0.61, "conduction": 6.86}}, "HISS": {"monoclinic HfO₂": {"valence": 0.0, "conduction": 6.51}, "amorphous SiO₂": {"valence": -0.67, "conduction": 7.87}}, "TASK": {"monoclinic HfO₂": {"valence": 0.0, "conduction": 5.51}, "amorphous SiO₂": {"valence": -0.54, "conduction": 7.96}}, "r²SCAN": {"monoclinic HfO₂": {"valence": 0.0, "conduction": 4.58}, "amorphous SiO₂": {"valence": -0.5, "conduction": 5.86}}, "G₀W₀ from HSE06, in the bulk crystal, on HSE06's scale, with no like correction to the defect's levels": {"known_error": "G₀W₀'s edges aren't shown to be better than the hybrids'. It has no vertex terms or vibrations, its gap of Si is 1.41 eV, or 26% over the 1.12 measured at room temperature, and a start from r²SCAN made seven crystals' gaps 6 to 15% narrower.", "monoclinic HfO₂": {"valence": -0.84, "conduction": 5.76}}}, "lowest held charges as the Fermi level rises through the gap of monoclinic HfO₂": {"HSE06": ["+2", "0", "−1", "−2"], "HISS": ["+2", "0", "−1", "−2"], "TASK": ["+2", "−1", "−2"]}, "charge_transition_levels": [{"charges": "+2/+1", "eV": {"HSE06": 1.61, "HISS": 2.06, "TASK": 0.73}, "against monoclinic HfO₂": {"in the gap": ["HSE06", "HISS", "TASK"]}, "in_HSE06": {"both_charges_can_be_the_lowest": false, "mass_weighted_distortion_angstrom_root_u": 8.6, "note": "The two charges differ in their bonds, so the distortion and any relaxation energy include that rebonding, which may have a barrier.", "from the edges of monoclinic HfO₂, eV": {"over_valence": 1.61, "under_conduction": 4.07}, "from the edges of amorphous SiO₂, eV": {"over_valence": 2.22, "under_conduction": 5.25}, "at the fixed atoms of charge +2": {"vertical_level_eV": 5.44, "relaxation_energy_eV": 3.83}, "eV in a cell of twice the area": 1.68}}, {"charges": "+2/0", "eV": {"HSE06": 1.37, "HISS": 1.92, "TASK": 0.58}, "against monoclinic HfO₂": {"in the gap": ["HSE06", "HISS", "TASK"]}, "in_HSE06": {"both_charges_can_be_the_lowest": true, "mass_weighted_distortion_angstrom_root_u": 9.4, "note": "The two charges differ in their bonds, so the distortion and any relaxation energy include that rebonding, which may have a barrier.", "from the edges of monoclinic HfO₂, eV": {"over_valence": 1.37, "under_conduction": 4.31}, "from the edges of amorphous SiO₂, eV": {"over_valence": 1.98, "under_conduction": 5.49}, "eV in a cell of twice the area": 1.43}}, {"charges": "+1/0", "eV": {"HSE06": 1.12, "HISS": 1.78, "TASK": 0.42}, "against monoclinic HfO₂": {"in the gap": ["HSE06", "HISS", "TASK"]}, "in_HSE06": {"both_charges_can_be_the_lowest": false, "mass_weighted_distortion_angstrom_root_u": 2.8, "from the edges of monoclinic HfO₂, eV": {"over_valence": 1.12, "under_conduction": 4.56}, "from the edges of amorphous SiO₂, eV": {"over_valence": 1.73, "under_conduction": 5.74}, "at the fixed atoms of charge +1": {"vertical_level_eV": 2.77, "relaxation_energy_eV": 1.64}, "at the fixed atoms of charge 0": {"vertical_level_eV": 0.12}, "eV in a cell of twice the area": 1.17}}, {"charges": "0/−1", "eV": {"HSE06": 1.74, "HISS": 2.27, "TASK": 0.5, "r²SCAN": 0.72}, "against monoclinic HfO₂": {"in the gap": ["HSE06", "HISS", "TASK", "r²SCAN"]}, "in_HSE06": {"both_charges_can_be_the_lowest": true, "mass_weighted_distortion_angstrom_root_u": 13.4, "note": "The two charges differ in their bonds, so the distortion and any relaxation energy include that rebonding, which may have a barrier.", "from the edges of monoclinic HfO₂, eV": {"over_valence": 1.74, "under_conduction": 3.95}, "from the edges of amorphous SiO₂, eV": {"over_valence": 2.34, "under_conduction": 5.13}, "at the fixed atoms of charge 0": {"vertical_level_eV": 5.98, "relaxation_energy_eV": 4.25}, "eV in a cell of twice the area": 1.71}}, {"charges": "−1/−2", "eV": {"HSE06": 1.76, "HISS": 2.34, "TASK": 1.1, "r²SCAN": 1.11}, "against monoclinic HfO₂": {"in the gap": ["HSE06", "HISS", "TASK", "r²SCAN"]}, "in_HSE06": {"both_charges_can_be_the_lowest": true, "mass_weighted_distortion_angstrom_root_u": 3.9, "from the edges of monoclinic HfO₂, eV": {"over_valence": 1.76, "under_conduction": 3.92}, "from the edges of amorphous SiO₂, eV": {"over_valence": 2.37, "under_conduction": 5.1}, "at the fixed atoms of charge −1": {"vertical_level_eV": 3.52, "relaxation_energy_eV": 1.76}, "at the fixed atoms of charge −2": {"vertical_level_eV": 0.41, "relaxation_energy_eV": 1.35}, "eV in a cell of twice the area": 1.68}}], "U = E(q+1) + E(q−1) − 2E(q), in eV, by q": {"+1": {"HSE06": -0.49, "HISS": -0.28, "TASK": -0.31}, "0": {"HSE06": 0.61, "HISS": 0.48, "TASK": 0.08}, "−1": {"HSE06": 0.03, "HISS": 0.08, "TASK": 0.6, "r²SCAN": 0.39}}, "charge_states": [{"charge": "+2", "formation_energy_eV": {"HSE06": 4.55, "HISS": 3.85}, "in_HSE06": {"net_spin_moment_mu_B": 0, "atoms": [{"atom": "Mg268", "bonds_angstrom": {"O126": 1.997, "O120": 2.074, "O203": 2.126, "O131": 2.136, "O209": 2.163}, "iao_charge": 1.65}, {"atom": "Hf3", "bonds_angstrom": {"O204": 1.946, "O125": 2.007, "O207": 2.021, "O243": 2.202, "O113": 2.284, "O107": 2.54}, "iao_charge": 1.66, "iao_charge_in_the_clean_stack": 1.65}, {"atom": "O234", "bonds_angstrom": {"Si164": 1.614, "Hf8": 2.06}, "bond_angles_degrees": [121.1], "iao_charge": -0.89, "iao_charge_in_the_clean_stack": -0.87}], "new_bonds_angstrom": {"O120–Mg268": 2.07, "O126–Mg268": 2.0, "O131–O143": 1.44, "O131–Mg268": 2.14, "O137–O203": 1.45, "O203–Mg268": 2.13, "O209–Mg268": 2.16}, "broken_bonds_angstrom": {"Hf3–O234": 3.05}, "largest_move_of_a_host_atom_angstrom": {"within 5 Å": 1.0, "beyond": 0.47}, "included_correction_for_periodic_images_eV": 0.26, "near_atoms_angstrom": {"Mg268": [-0.13, -0.04, 0.06], "O131": [1.9, -0.36, -0.51], "O126": [-0.19, -1.91, 0.76], "O120": [-0.52, 1.43, 1.47], "O209": [-0.72, 1.73, -1.03], "O203": [-1.08, -0.76, -1.7], "O137": [-2.4, -0.21, -1.49], "O101": [-2.24, -0.64, 1.63], "O99": [2.08, 0.57, 2.23], "Si180": [-2.13, 1.47, -1.74], "Hf7": [3.14, 0.97, 0.51], "O125": [2.04, 2.61, 0.67], "Hf9": [-1.33, 3.15, 0.44], "Hf14": [-1.22, -2.24, 2.58], "Si188": [-0.83, -1.58, -3.18], "Hf13": [1.05, 2.34, 2.62], "Hf8": [0.77, -3.6, 0.46], "Hf20": [-2.03, 1.01, 2.98], "O107": [0.18, 3.99, 1.58], "O207": [2.17, 3.31, -1.98], "O243": [-0.21, 4.5, -1.03], "Hf3": [1.86, 4.37, -0.29], "O234": [1.73, -4.29, -1.23], "Si164": [1.11, -4.03, -2.7], "O113": [1.61, -5.49, 1.24], "O204": [3.73, 4.87, -0.47]}}, "change of HSE06's formation energy in a cell of twice the area, eV": -0.1}, {"charge": "+1", "formation_energy_eV": {"HSE06": 6.16, "HISS": 5.91}, "in_HSE06": {"net_spin_moment_mu_B": 1, "atoms": [{"atom": "Mg268", "bonds_angstrom": {"O126": 2.005, "O131": 2.04, "O120": 2.069, "O203": 2.123, "O209": 2.134}, "iao_charge": 1.64}, {"atom": "O131", "bonds_angstrom": {"Mg268": 2.04, "Hf7": 2.076}, "bond_angles_degrees": [115.2], "iao_charge": -0.56, "iao_charge_in_the_clean_stack": -0.69}], "new_bonds_angstrom": {"O120–Mg268": 2.07, "O126–Mg268": 2.01, "O131–Mg268": 2.04, "O137–O203": 1.44, "O203–Mg268": 2.12, "O209–Mg268": 2.13}, "largest_move_of_a_host_atom_angstrom": {"within 5 Å": 0.89, "beyond": 0.35}, "hirshfeld_spins": {"O131": 0.85}, "hyperfine_couplings_MHz": [{"atom": "O131", "isotope": "O-17", "isotropic": -41.2, "principal_values": [-305.9, 90.1, 92.2]}, {"atom": "O143", "isotope": "O-17", "isotropic": -12.9, "principal_values": [-33.7, -2.6, -2.3]}, {"atom": "Hf7", "isotope": "Hf-177", "isotropic": -22.9, "principal_values": [-25.4, -23.8, -19.6]}, {"atom": "O125", "isotope": "O-17", "isotropic": -2.9, "principal_values": [-10.8, 0.8, 1.3]}], "localised_orbitals": [{"eV": 2.18, "spin": "down", "filling": 0.0, "share_on_the_near_atoms": 0.89, "largest_shares": {"O131": 0.77}}], "included_correction_for_periodic_images_eV": 0.06, "near_atoms_angstrom": {"Mg268": [-0.17, -0.02, 0.1], "O131": [1.71, 0.12, -0.69], "O126": [-0.06, -1.92, 0.73], "O209": [-0.74, 1.7, -1.03], "O203": [-1.11, -0.83, -1.62], "O120": [-0.51, 1.49, 1.48], "O101": [-2.16, -0.62, 1.56], "O137": [-2.42, -0.25, -1.51], "O99": [2.04, 0.62, 2.22], "Si180": [-2.15, 1.45, -1.74], "Hf7": [3.09, 1.1, 0.51], "Hf9": [-1.33, 3.17, 0.41], "O125": [2.08, 2.78, 0.69], "Hf14": [-1.14, -2.25, 2.5], "Si188": [-0.79, -1.71, -3.05], "Hf13": [1.05, 2.43, 2.59], "Hf20": [-2.02, 1.03, 2.96]}}, "change of HSE06's formation energy in a cell of twice the area, eV": -0.03}, {"charge": "0", "formation_energy_eV": {"HSE06": 7.28, "HISS": 7.7, "r²SCAN": 7.33}, "in_HSE06": {"net_spin_moment_mu_B": 0, "atoms": [{"atom": "Mg268", "bonds_angstrom": {"O131": 1.914, "O126": 2.061, "O203": 2.137, "O209": 2.141, "O120": 2.145}, "iao_charge": 1.64}], "new_bonds_angstrom": {"O120–Mg268": 2.14, "O126–Mg268": 2.06, "O131–Mg268": 1.91, "O137–O203": 1.44, "O203–Mg268": 2.14, "O209–Mg268": 2.14}, "largest_move_of_a_host_atom_angstrom": {"within 5 Å": 0.87, "beyond": 0.34}, "included_correction_for_periodic_images_eV": -0.01, "near_atoms_angstrom": {"Mg268": [0.0, 0.0, 0.0], "O131": [1.82, 0.1, -0.59], "O126": [-0.08, -1.94, 0.7], "O203": [-1.1, -0.83, -1.64], "O209": [-0.75, 1.71, -1.05], "O120": [-0.51, 1.48, 1.46], "O101": [-2.19, -0.63, 1.6], "O137": [-2.42, -0.26, -1.51], "Si180": [-2.17, 1.44, -1.72], "O99": [2.06, 0.65, 2.27], "Hf7": [3.02, 1.05, 0.44], "Hf9": [-1.33, 3.16, 0.41], "Hf14": [-1.13, -2.24, 2.48], "O125": [2.07, 2.83, 0.71], "Si188": [-0.8, -1.72, -3.05], "Hf13": [1.06, 2.44, 2.57], "Hf20": [-2.01, 1.02, 2.95]}}, "change of HSE06's formation energy in a cell of twice the area, eV": 0.02, "higher_forms_without_the_electronic_search": {"HSE06": [{"eV_higher": 0.43, "net_spin_moment_mu_B": 2, "new_bonds_angstrom": {"Hf2–O131": 2.66, "O120–Mg268": 2.44, "O126–Mg268": 2.03, "O131–Mg268": 2.05, "O203–Mg268": 1.99, "O209–Mg268": 2.14}}], "r²SCAN": [{"eV_higher": 0.02, "net_spin_moment_mu_B": 2, "new_bonds_angstrom": {"O120–Mg268": 2.35, "O126–Mg268": 2.04, "O131–Mg268": 2.04, "O203–Mg268": 1.99, "O209–Mg268": 2.12}}, {"eV_higher": 0.31, "net_spin_moment_mu_B": 0, "new_bonds_angstrom": {"O120–Mg268": 2.1, "O126–O203": 1.48, "O131–Mg268": 1.94, "O203–Mg268": 1.99, "O209–Mg268": 1.96}, "broken_bonds_angstrom": {"Hf14–O126": 3.04}}, {"eV_higher": 0.43, "net_spin_moment_mu_B": 2, "new_bonds_angstrom": {"Hf2–O131": 2.32, "O126–Mg268": 1.95, "O131–Mg268": 1.96, "Si180–O203": 1.72, "O203–Mg268": 2.04, "O209–Mg268": 2.19}, "broken_bonds_angstrom": {"Si180–O217": 2.52}}, {"eV_higher": 0.46, "net_spin_moment_mu_B": 0, "new_bonds_angstrom": {"Hf2–O131": 2.38, "O120–Mg268": 2.23, "O126–Mg268": 1.95, "O131–Mg268": 2.02, "O203–O209": 1.48, "O203–Mg268": 2.06, "O209–Mg268": 2.17}, "broken_bonds_angstrom": {"Hf6–O252": 3.05, "Hf9–O209": 3.47}}]}}, {"charge": "−1", "formation_energy_eV": {"HSE06": 9.02, "HISS": 9.96, "r²SCAN": 8.05}, "in_HSE06": {"net_spin_moment_mu_B": 1, "atoms": [{"atom": "Mg268", "bonds_angstrom": {"O126": 1.978, "O131": 2.001, "O203": 2.097, "O209": 2.142}, "bond_angles_degrees": [69.4, 100.1, 104.3, 113.9, 122.6, 136.1], "iao_charge": 1.66}, {"atom": "O143", "bonds_angstrom": {"Hf2": 2.038, "Hf8": 2.191}, "bond_angles_degrees": [108.2], "iao_charge": -0.48, "iao_charge_in_the_clean_stack": -0.7}, {"atom": "Si180", "bonds_angstrom": {"O137": 1.603, "O209": 1.61, "O144": 1.62, "O203": 1.713}, "bond_angles_degrees": [93.1, 98.0, 107.3, 116.1, 116.2, 119.6], "iao_charge": 1.74, "iao_charge_in_the_clean_stack": 1.75}, {"atom": "O217", "bonds_angstrom": {"Hf1": 1.925, "Hf9": 1.985}, "bond_angles_degrees": [140.9], "iao_charge": -0.72, "iao_charge_in_the_clean_stack": -0.85}], "new_bonds_angstrom": {"Hf2–O131": 2.33, "O126–Mg268": 1.98, "O131–Mg268": 2.0, "Si180–O203": 1.71, "O203–Mg268": 2.1, "O209–Mg268": 2.14}, "broken_bonds_angstrom": {"Si180–O217": 2.59}, "largest_move_of_a_host_atom_angstrom": {"within 5 Å": 0.97, "beyond": 0.31}, "hirshfeld_spins": {"O143": 0.72, "O131": 0.14}, "hyperfine_couplings_MHz": [{"atom": "O143", "isotope": "O-17", "isotropic": -46.2, "principal_values": [-288.4, 74.5, 75.4]}, {"atom": "O131", "isotope": "O-17", "isotropic": -67.6, "principal_values": [-118.5, -42.3, -42.0]}, {"atom": "O234", "isotope": "O-17", "isotropic": -31.4, "principal_values": [-64.2, -15.3, -14.8]}, {"atom": "Hf7", "isotope": "Hf-177", "isotropic": 34.1, "principal_values": [30.2, 30.2, 42.0]}], "localised_orbitals": [{"eV": 3.02, "spin": "down", "filling": 0.0, "share_on_the_near_atoms": 0.82, "largest_shares": {"O143": 0.64, "O131": 0.14}}], "included_correction_for_periodic_images_eV": 0.02, "near_atoms_angstrom": {"Mg268": [0.29, -0.29, -0.36], "O209": [-0.7, 1.52, -0.92], "O126": [-0.21, -1.95, 0.6], "O120": [-0.6, 1.58, 1.56], "O131": [2.28, -0.49, -0.38], "O203": [-0.61, -0.49, -2.24], "Si180": [-1.75, 0.73, -1.85], "O101": [-2.24, -0.6, 1.74], "O137": [-2.81, -0.2, -1.09], "O99": [2.02, 0.67, 2.26], "Hf7": [3.15, 1.06, 0.52], "O125": [1.95, 2.68, 0.61], "Hf9": [-1.45, 3.09, 0.35], "Hf14": [-1.2, -2.19, 2.5], "O143": [2.16, -2.73, -1.03], "Hf13": [0.99, 2.45, 2.54], "Hf20": [-2.03, 1.08, 2.99], "Hf8": [0.73, -3.71, 0.32], "Si188": [-0.75, -1.68, -3.33], "O217": [-3.11, 2.51, -0.56], "O144": [-2.16, 1.46, -3.23], "Hf2": [3.8, -2.19, 0.06], "Hf1": [-4.97, 2.17, -0.21]}}, "change of HSE06's formation energy in a cell of twice the area, eV": -0.01, "higher_forms_without_the_electronic_search": {"HSE06": [{"eV_higher": 0.1, "net_spin_moment_mu_B": 1, "new_bonds_angstrom": {"O120–Mg268": 2.33, "O126–Mg268": 2.07, "O131–Mg268": 1.92, "O203–Mg268": 2.0, "O209–Mg268": 2.1}}], "r²SCAN": [{"eV_higher": 0.08, "net_spin_moment_mu_B": 1, "new_bonds_angstrom": {"O120–Mg268": 2.32, "O126–Mg268": 2.07, "O131–Mg268": 1.93, "O203–Mg268": 1.99, "O209–Mg268": 2.1}}, {"eV_higher": 0.11, "net_spin_moment_mu_B": 1, "new_bonds_angstrom": {"Hf2–O131": 2.39, "O126–Mg268": 2.03, "O131–Mg268": 2.06, "O203–Mg268": 1.87, "O209–Mg268": 2.15}}]}}, {"charge": "−2", "formation_energy_eV": {"HSE06": 10.78, "HISS": 12.31, "r²SCAN": 9.17}, "in_HSE06": {"net_spin_moment_mu_B": 0, "atoms": [{"atom": "Mg268", "bonds_angstrom": {"O131": 1.958, "O126": 1.983, "O203": 2.089, "O209": 2.15}, "bond_angles_degrees": [69.6, 103.1, 104.7, 116.8, 120.4, 132.9], "iao_charge": 1.66}, {"atom": "Si180", "bonds_angstrom": {"O137": 1.598, "O209": 1.605, "O144": 1.626, "O203": 1.715}, "bond_angles_degrees": [93.4, 98.5, 107.0, 115.5, 116.9, 119.1], "iao_charge": 1.74, "iao_charge_in_the_clean_stack": 1.75}, {"atom": "O217", "bonds_angstrom": {"Hf1": 1.942, "Hf9": 1.975}, "bond_angles_degrees": [142.9], "iao_charge": -0.73, "iao_charge_in_the_clean_stack": -0.85}], "new_bonds_angstrom": {"Hf2–O131": 2.34, "O126–Mg268": 1.98, "O131–Mg268": 1.96, "Si180–O203": 1.72, "O203–Mg268": 2.09, "O209–Mg268": 2.15}, "broken_bonds_angstrom": {"Si180–O217": 2.62}, "largest_move_of_a_host_atom_angstrom": {"within 5 Å": 0.99, "beyond": 0.25}, "included_correction_for_periodic_images_eV": 0.14, "near_atoms_angstrom": {"Mg268": [0.33, -0.31, -0.4], "O209": [-0.72, 1.49, -0.92], "O126": [-0.21, -1.95, 0.57], "O120": [-0.61, 1.6, 1.56], "O131": [2.29, -0.35, -0.4], "O203": [-0.62, -0.52, -2.25], "Si180": [-1.76, 0.69, -1.85], "O101": [-2.25, -0.59, 1.73], "O137": [-2.84, -0.23, -1.11], "O99": [2.03, 0.71, 2.29], "Hf7": [3.14, 1.11, 0.55], "O125": [1.93, 2.72, 0.62], "Hf9": [-1.48, 3.09, 0.33], "Hf14": [-1.17, -2.19, 2.44], "Hf13": [0.98, 2.48, 2.53], "Hf20": [-2.04, 1.08, 2.98], "Si188": [-0.75, -1.73, -3.31], "O217": [-3.15, 2.48, -0.54], "O144": [-2.17, 1.44, -3.24], "Hf1": [-5.04, 2.17, -0.21]}}, "change of HSE06's formation energy in a cell of twice the area, eV": -0.1, "higher_forms_without_the_electronic_search": {"HSE06": [{"eV_higher": 0.07, "net_spin_moment_mu_B": 0, "new_bonds_angstrom": {"Hf2–O131": 2.34, "O126–Mg268": 2.04, "O131–Mg268": 2.02, "O203–Mg268": 1.87, "O209–Mg268": 2.16}}], "r²SCAN": [{"eV_higher": 0.09, "net_spin_moment_mu_B": 0, "new_bonds_angstrom": {"Hf2–O131": 2.36, "O126–Mg268": 2.04, "O131–Mg268": 2.02, "O203–Mg268": 1.87, "O209–Mg268": 2.15}}, {"eV_higher": 0.29, "net_spin_moment_mu_B": 0, "new_bonds_angstrom": {"Hf2–O131": 2.25, "O126–Mg268": 1.99, "O131–Mg268": 1.93, "O143–Mg268": 2.2, "O203–Mg268": 1.88}}]}}], "to_add_to_HSE06's_formation_energies_eV": {"with Hf from monoclinic HfO₂ that is in equilibrium with the element O": -10.91}, "agreement_of_the_functionals": {"formation_energies_of_one_sign": "5 of 5"}, "run_times": ["r²SCAN relaxation in our DFT code (267 atoms): 128 s on 16 vCPUs (AMD EPYC).", "search of the defect's forms with the learned potential PET-MAD, 2 runs (267 atoms): 363 to 372 s each on 16 vCPUs (AMD EPYC).", "r²SCAN single point with a search for lower states in our DFT code (267 atoms): 174 s on 32 vCPUs (AMD EPYC).", "r²SCAN rough single points on the proposed forms in our DFT code, 4 runs (267 atoms): 212 to 724 s each on 16 vCPUs (AMD EPYC 9755, Intel Xeon Platinum 8259CL).", "r²SCAN relaxation in our DFT code, 23 runs (267 atoms): 13 to 43 s each on one H100.", "relaxations with a learned potential, and not DFT, 6 runs (267 atoms): 9 to 25 s each on one shared H100.", "r²SCAN single point with a search for lower states in our DFT code, 3 runs (267 atoms): 20 to 22 s each on one H100.", "HSE06 relaxation in our DFT code (267 atoms): 445 s on 32 vCPUs (AMD EPYC).", "HSE06 single point with a search for lower states in our DFT code (267 atoms): 61 s on one H200.", "HSE06 relaxation in our DFT code, 14 runs (267 to 534 atoms): 23 to 171 s each on one H100.", "HSE06 single point with a search for lower states in our DFT code, 11 runs (267 atoms): 61 to 142 s each on one H100.", "HISS single point with a search for lower states in our DFT code, 5 runs (267 atoms): 81 to 121 s each on one H100.", "HISS single point with a search for lower states in our DFT code (267 atoms): 89 s on one H200.", "TASK single point with a search for lower states in our DFT code, 5 runs (267 atoms): 19 to 25 s each on one H100.", "TASK single point with a search for lower states in our DFT code (267 atoms): 20 s on one H200."]}